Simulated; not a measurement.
{"formula": "CaTbCuSe2S", "space_group": "Cmcm", "property": "relaxed structure and formation energy", "method": {"name": "r²SCAN", "program": "our DFT code", "known_error": "On compounds of trivalent lanthanides with 4f in the core in our tests, it missed measured volumes by 1.5% and five formation enthalpies by 0.1 eV per atom on average. Its competing phases and elements may have used any of our builds. Put on one zero, their energies agreed within 0.13 meV per atom in nine of ten, but about one magnetic run in fifty ended in another state."}, "notes": ["A learned potential took the relaxation's first steps, and DFT finished it. No distortion of lower symmetry was looked for, except any that an order of spins or orbitals brings, so the crystal may be unstable against one.", "The hull is built from a list of measured and predicted phases of these elements, in the same method. Most of those were relaxed by a learned potential and then loosely by DFT, which in a few left the potential's cell as it was.", "Our list of phases has no other structure of this formula, so none was compared.", "Tb is calculated as trivalent, with its 4f electrons held in the core, so their moment and levels are left out. Its PAW file is pslibrary's, regenerated with an added f projector that was set by agreement with VASP.", "Holding 4f in the core leaves false steps in formation energy from one lanthanide to the next. The energy above the hull mostly cancels these steps. A frozen 4f shell overstates the lanthanides' contraction. In our r²SCAN tests against measured cells, insulators' volumes were typically 2% too large with Pr or Nd and 1 to 2% too small with Dy to Tm, against 0.5% too large with Y, La or Lu.", "r²SCAN puts Cu's and Ag's filled d levels too high, so such a compound's gap is typically 0.6 to 1.1 eV too narrow, and can close."], "values": {"formation_energy_eV_per_atom": -1.795, "energy_above_hull_meV_per_atom": 4, "band_gap_eV": 1.28, "gap_is_direct": false, "least_direct_gap_eV": 1.62, "density_g_per_cm3": 5.65, "volume_Å3_per_atom": 22.17, "magnetic_order_without_4f_moments": "none", "dimensions_of_bonding": 3, "is_polar": false, "nearest_neighbours_Å": {"Cu–S": 2.38, "Cu–Se": 2.45, "Tb–S": 2.79, "Ca–S": 2.89}, "neighbours": {"Ca": "2 S at 2.89 Å, 6 Se (4 at 3.06 and 2 at 3.57 Å) and 1 Cu at 3.42 Å", "Tb": "2 S at 2.79 Å, 4 Se at 2.84 Å and 4 Cu at 3.27 Å [TbS₂Se₄ octahedron]", "Cu": "2 S at 2.38 Å, 2 Se at 2.45 Å and 4 Tb at 3.27 Å [CuS₂Se₂ tetrahedron, angles 97 to 113°]", "Se": "1 Cu at 2.45 Å, 2 Tb at 2.84 Å and 3 Ca (2 at 3.06 and 1 at 3.57 Å)", "S": "2 Cu at 2.38 Å (113° apart), 2 Tb at 2.79 Å and 2 Ca at 2.89 Å"}, "shortest_distances_of_other_pairs_Å": {"Ca–Ca": 3.96, "Tb–Tb": 3.96, "Cu–Cu": 3.96}, "lowest_mixture_of_other_formulas": [{"formula": "CaTbCuSe3", "space_group": "Pnma", "share_of_atoms": 0.5, "formation_energy_eV_per_atom": -1.742, "structure_is_from": "OQMD"}, {"formula": "TbCuS2", "space_group": "P2_1/c", "share_of_atoms": 0.333, "formation_energy_eV_per_atom": -1.619, "structure_is_from": "the Materials Project"}, {"formula": "CaSe", "space_group": "Fm-3m", "share_of_atoms": 0.167, "formation_energy_eV_per_atom": -2.324, "structure_is_from": "the Materials Project"}], "energy_above_that_mixture_meV_per_atom": 4}, "structure": {"cell": {"a": 3.958, "b": 13.001, "c": 10.337}, "sites": [["Ca", "4c", 0, 0.2578, 0.25], ["Tb", "4a", 0, 0, 0], ["Cu", "4c", 0, 0.5209, 0.25], ["Se", "8f", 0, 0.3543, 0.5729], ["S", "4c", 0, 0.9197, 0.25]], "relaxed_in": "r²SCAN", "before_relaxation": {"source": "a calculated one from the Open Quantum Materials Database", "space_group": "Cmcm", "cell": {"a": 3.946, "b": 13.138, "c": 10.283}, "sites": [["Ca", "4c", 0, 0.2597, 0.25], ["Tb", "4a", 0, 0, 0], ["Cu", "4c", 0, 0.5231, 0.25], ["Se", "8f", 0, 0.3525, 0.5712], ["S", "4c", 0, 0.9197, 0.25]]}}, "notes_on_the_results": {"notes": ["Through its 6 Se and 2 S, Ca shares faces with 2 Ca, edges with 4 Ca, 6 Tb and 3 Cu, and corners with 4 Tb and 4 Cu. Through its 4 Se and 2 S, Tb shares edges with 6 Ca, 2 Tb and 4 Cu, and corners with 4 Ca and 2 Tb (Tb–S–Tb 136°). Through its 2 Se and 2 S, Cu shares edges with 3 Ca and 4 Tb, and corners with 4 Ca and 2 Cu (Cu–S–Cu 113°).", "The formation energy is relative to fcc Ca, hcp Tb (taken without spin, though weak 5d moments would lower that metal by about 20 meV per atom in r²SCAN with 4f frozen), fcc Cu, trigonal Se and orthorhombic S₈.", "No moments survive from a start with parallel spins.", "The band gap is indirect, from Γ to the zone-boundary point k = (0, 1, 0). The least direct gap lies at the zone-boundary point k = (0, 1, 0). Here k is in the reciprocal axes of the conventional cell."]}, "run_times": {"relaxation_and_ground_state": ["The learned potential PET-OMat, first guess at the structure, which DFT may not use (12 atoms): 10 s on 4 vCPUs (AMD EPYC).", "Our DFT code, r²SCAN single point, 2 runs (12 atoms): 10 s (180 k-points) and 23 s (48 k-points, spin-polarised) on 4 vCPUs.", "Our DFT code, r²SCAN relaxation (12 atoms, 48 k-points, 6 steps): 11 s on 4 vCPUs (AMD EPYC).", "Our DFT code, r²SCAN single point with band energies, 2 runs (12 atoms, 48 k-points): 6 s (bands at 8 k-points) and 10 s (bands at 50 k-points) on 4 vCPUs (AMD EPYC).", "Together these used 4.7 vCPU-minutes."]}}